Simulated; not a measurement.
{"formula": "Al2SiO4(OH)2", "space_group": "Pnma", "property": "relaxed structure and ground state", "method": {"name": "HSEsol", "program": "dft", "in_general": "The crystal is relaxed with density functional theory in a plane-wave PAW code, using HSEsol, a hybrid of PBEsol with a quarter of exact exchange at short range, with spin. DFT starts from a learned potential's guess (PET-MAD or PET-OMat) where that lies near the starting structure, and from the starting structure too where the guess goes far. A few collinear magnetic orders are tried wherever a moment survives, and the relaxation keeps the starting symmetry unless such an order lowers it. All this is at 0 K, for perfectly ordered crystals, without zero-point energy, spin–orbit coupling, a Hubbard U or long-range dispersion forces. Here r²SCAN relaxes each crystal first and searches its magnetic orders. HSEsol then relaxes it again on a coarser k-mesh, and its energy is corrected to the usual mesh by the change that r²SCAN shows between the two. In HSE06, where we tested it, that leaves an error of about 2 meV per atom in an insulator, and up to 20 in a metal. Where both functionals give a crystal no moments and a gap of over 0.15 eV, and r²SCAN shows that the coarser mesh displaces its structure, that is corrected in the same way.", "caveats": ["HSEsol keeps HSE06's screening length, which HSE06's authors chose partly by its agreement with 13 solids' measured band gaps, and this crystal may have been among them.", "The real crystal has each H in one of two places at random. This is an ordered model of it."]}, "values": {"volume_Å3_per_atom": 7.95, "density_g_per_cm3": 3.42, "formation_energy_eV_per_atom": -2.597, "band_gap_eV": 7.56, "least_direct_gap_eV": 7.56, "magnetic_order": "none"}, "structure": {"cell": {"a": 8.904, "b": 8.474, "c": 4.634}, "sites": [["Al", "8d", 0.1299, 0.0807, 0.096], ["H", "8d", 0.2202, 0.1348, 0.5574], ["Si", "4c", 0.4388, 0.25, 0.8981], ["O", "4c", 0.0297, 0.25, 0.295], ["O", "4c", 0.2537, 0.25, 0.9299], ["O", "8d", 0.0075, 0.5948, 0.2127], ["O", "8d", 0.2487, 0.5628, 0.9087]], "relaxed_in": "HSEsol", "starting_structure": "a calculated one from the Open Quantum Materials Database", "before_relaxation": {"space_group": "Pnma", "cell": {"a": 8.948, "b": 8.479, "c": 4.662}, "sites": [["Al", "8d", 0.1298, 0.0802, 0.0974], ["H", "8d", 0.2211, 0.1383, 0.5615], ["Si", "4c", 0.4392, 0.25, 0.9004], ["O", "4c", 0.0276, 0.25, 0.2897], ["O", "4c", 0.2531, 0.25, 0.9283], ["O", "8d", 0.0061, 0.5933, 0.2162], ["O", "8d", 0.2482, 0.5652, 0.9115]]}}, "notes_on_the_results": {"notes": ["Relaxed Al₂SiO₄(OH)₂: space group Pnma, 44 atoms in the primitive cell, 7.95 Å³ per atom, 3.42 g/cm³", "Neighbours: Al has 6 O at 1.81 to 1.97 Å [AlO₆ octahedron, angles 84 to 100°]. H has 1 O at 0.96 Å, and faces 1 O at 2.01 Å (O–H···O 152°). Si has 4 O (3 at 1.64 and 1 at 1.65 Å) [SiO₄ tetrahedron, angles 106 to 115°]. O1, O2 and O3 have 1 Si at 1.64 to 1.65 Å and 2 Al at 1.89 to 1.97 Å. O4 has 1 H at 0.96 Å and 2 Al at 1.81 and 1.83 Å (Al–O–Al 141°). The shortest Al–Al distance is 2.83 Å and Al–Si 3.19 Å.", "Formation energy: −2.597 eV per atom, from fcc Al (space group Fm-3m), H₂ molecules, Si (space group Fd-3m) and O₂ molecules.", "Magnetism: no moments.", "r²SCAN had relaxed the crystal to 8.11 Å³ per atom.", "Band gap (HSEsol): 7.56 eV, direct, at Γ. On this structure r²SCAN's gap is 6.53 eV, and direct."]}, "run_times": {"this_calculation": ["The learned potential PET-MAD, first guess at the structure, which DFT may not use (44 atoms): 22 s on 4 vCPUs (AMD EPYC).", "r²SCAN single point, 2 runs (44 atoms): 10 s (8 k-points) and 16 s (24 k-points, spin-polarised) on 4 vCPUs.", "r²SCAN single point, 2 runs (44 atoms, 108 k-points): 8 to 30 s each on 16 vCPUs.", "r²SCAN relaxation (44 atoms, 24 k-points, 6 steps): 9 s on 16 vCPUs (AMD EPYC).", "HSEsol relaxation (44 atoms, 8 k-points, 5 steps): 2.9 min on 16 vCPUs (Intel Xeon).", "r²SCAN single point with band energies, 2 runs (44 atoms, 45 k-points): 5 s (bands at 10 k-points) and 8 s (bands at 52 k-points) on 16 vCPUs (AMD EPYC).", "HSEsol single point with band energies (44 atoms, 16 k-points, bands at 2 k-points): 96 s on 16 vCPUs (AMD EPYC).", "Together these used 92 vCPU-minutes."]}}